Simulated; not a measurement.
{"formula": "LiMnBr3", "space_group": "P2_1/m", "property": "one free layer's structure and bands, and the energy to peel it off the crystal", "method": {"name": "r²SCAN+U+rVV10 (U = 1.7 eV on Mn), with HSE06 for the gap that is marked so", "program": "dft", "known_error": "Layers with moments or a Hubbard U are all but untested against measurement, and in our tests of r²SCAN+rVV10 on others its exfoliation energies lay within the wide scatter of measurements for three crystals and 35% under the one measurement for a fourth, the gaps of 11 monolayers were on average a fifth narrower than tunnelling spectra give on a substrate (which itself narrows them), and the ionisation energies of three dichalcogenides were within 0.15 eV of the usual values on a substrate, so that with the narrow gaps their affinities came out 0.4 to 0.6 eV too large, while wide-gap BN's ionisation energy was 1.5 eV too small. Those tests were all without HSE06."}, "notes": ["The gap is called direct or indirect in the zone of the layer's magnetic cell.", "Here k is in the reciprocal vectors of the layer's cell.", "The layer's gap and levels depend on the Hubbard U, and on the program: in our tests on three such layers, two programs' gaps differed by 0.03 to 0.5 eV.", "The layer's values leave out spin–orbit coupling.", "The free layer keeps the order of spins that it has within the crystal, and no other was tried.", "The shortest contact between the crystal's layers is Br–Br.", "The layer was relaxed with about 14 Å of vacuum between its images, keeping its symmetry, and wasn't tested for distortions or unstable vibrations. Its cell is converged to about 0.3% by its stress, with any steps made between relaxations in fixed cells.", "The space group and the ground state are the bulk crystal's, as are the sizes of the errors in the later notes, though their warnings about the method hold for the layer too.", "The remaining notes are on the crystal's structure and ground state.", "In our tests on five chlorides and bromides, the gap in r²SCAN with a U was up to 1.5 eV too narrow.", "r²SCAN+U+rVV10 can choose the wrong magnetic order, or give one to a crystal that really has none."], "caution": "Some of these results are doubtful; see the notes after them.", "structure": {"free_layer": {"layer_group_in_its_standard_setting": "p2_1/m11", "cell": {"a": 6.803, "b": 7.828, "gamma": 90.0}, "columns": ["element", "x", "y", "height_Å", "moment_within_its_sphere_μB"], "atoms": [["Li", 0.5762, 0.1245, -2.043, 0.0], ["Li", 0.5762, 0.6245, -2.043, 0.0], ["Li", 0.4238, 0.3745, 2.043, 0.0], ["Li", 0.4238, 0.8745, 2.043, 0.0], ["Mn", 0.0837, 0.3745, -1.79, 4.49], ["Mn", 0.0837, 0.8745, -1.79, -4.49], ["Mn", 0.9163, 0.1245, 1.79, -4.49], ["Mn", 0.9163, 0.6246, 1.79, 4.49], ["Br", 0.9161, 0.1245, -3.107, 0.0], ["Br", 0.9161, 0.6245, -3.107, 0.0], ["Br", 0.4082, 0.3745, -3.077, 0.02], ["Br", 0.4082, 0.8745, -3.077, -0.02], ["Br", 0.2346, 0.1245, -0.004, -0.01], ["Br", 0.2346, 0.6246, -0.004, 0.01], ["Br", 0.7654, 0.3745, 0.004, 0.01], ["Br", 0.7654, 0.8745, 0.004, -0.01], ["Br", 0.5918, 0.1245, 3.077, -0.02], ["Br", 0.5918, 0.6246, 3.077, 0.02], ["Br", 0.0839, 0.3745, 3.107, 0.0], ["Br", 0.0839, 0.8745, 3.107, 0.0]], "relaxed_in": "r²SCAN+U+rVV10 (U = 1.7 eV on Mn)"}, "bulk_crystal": {"cell": {"a": 6.812, "b": 3.917, "c": 9.41, "beta": 90.28}, "sites": [["Li", "2e", -0.0775, 0.25, 0.2826], ["Mn", "2e", 0.5856, 0.25, 0.6895], ["Br", "2e", 0.2647, 0.25, 0.4996], ["Br", "2e", 0.5814, 0.25, 0.1712], ["Br", "2e", 0.9104, 0.25, 0.8271]], "relaxed_in": "r²SCAN+U+rVV10 (U = 1.7 eV on Mn)", "starting_structure": "a calculated one from the Alexandria database"}}, "values": {"exfoliation_energy_meV_per_Å2": 12.2, "exfoliation_energy_meV_per_atom": 33, "layer_band_gap_eV": 4.14, "layer_gap_is_direct": null, "layer_least_direct_gap_eV": 4.21, "layer_least_direct_gap_at": "Γ", "layer_band_gap_hse06_eV": 4.88, "layer_ionisation_energy_eV": 7.36, "layer_electron_affinity_eV": 3.21, "layer_magnetic_order": "antiferromagnetic", "layer_thickness_between_outermost_nuclei_Å": 6.21, "layer_strain_when_freed_percent": -0.1, "layer_spacing_in_the_crystal_Å": 9.41, "shortest_contact_between_layers_Å": 3.92}, "ground_state": {"method": "r²SCAN+U+rVV10", "program": "dft", "energy_above_hull_meV_per_atom": 38, "magnetic_order": "antiferromagnetic"}, "notes_on_the_results": {"notes": ["The layer's gap comes out indirect, with its valence top at a point near k = (0.26, −0.46) and its conduction bottom at Γ, but by under 0.1 eV, too little for the method to settle.", "In HSE06, by the DFT code, at the same positions and without spin–orbit coupling, the layer's gap is 4.88 eV. The crystal's gap in HSE06 is 4.68 eV.", "The cell given is the layer's magnetic one, with 2 times the area of its chemical cell.", "The remaining notes are on the crystal's structure and ground state.", "The crystal's relaxation moved far from the starting structure."]}, "run_times": {"this_property": ["r²SCAN+U+rVV10 single point, 9 runs (20 atoms, spin-polarised): from 11 s to 20 s (both of those: 36 k-points) on 16 vCPUs (Intel Xeon), summing to 2.3 min.", "r²SCAN+U+rVV10 relaxation in a fixed cell, 5 runs (20 atoms, 12 k-points, spin-polarised, cell with vacuum): from 18 s to 50 s (both of those: 4 steps) on 16 vCPUs (Intel Xeon), summing to 2.1 min.", "r²SCAN+U+rVV10 single point with band energies, 3 runs (20 atoms, 12 k-points, spin-polarised, cell with vacuum): from 26 s (bands at 15 k-points) to 70 s (bands at 49 k-points) on 16 vCPUs (Intel Xeon), summing to 2.7 min.", "HSE06 single point with band energies (20 atoms, 9 k-points, bands at 3 k-points, spin-polarised, cell with vacuum): 71 s on 32 vCPUs (Intel Xeon).", "HSE06 single point with band energies (20 atoms, 12 k-points, bands at 6 k-points, spin-polarised): 37 s on 16 vCPUs (Intel Xeon).", "Together these used 2.7 vCPU-hours."]}}